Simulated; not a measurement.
{"formula": "MgBeTe2", "space_group": "I-42d", "property": "spin–orbit splittings at the band edges", "method": {"name": "r²SCAN with spin–orbit coupling", "program": "dft", "known_error": "In our tests on 11 semiconductors with no atom heavier than tellurium, r²SCAN's split-off energies were typically 5% under the measured ones (in Carrier and Wei, arXiv:cond-mat/0403409), while its gaps are usually too narrow, and its spin splittings have had only one test against measurement (Sakano et al., arXiv:1205.3005)."}, "notes": ["The bands, and so the gap, were made self-consistent with spin–orbit coupling, with no atom moved.", "The remaining notes are on the crystal's structure and ground state.", "The gap in r²SCAN+rVV10 is typically 20 to 30% too narrow, by our tests.", "With spin–orbit coupling a gap in r²SCAN+rVV10 is usually too narrow, so it needn't be nearer the real one than the gap without."], "structure": {"cell": {"a": 6.128, "c": 11.688}, "sites": [["Mg", "4a", 0, 0, 0], ["Be", "4b", 0, 0, 0.5], ["Te", "8d", 0.2941, 0.25, 0.125]], "relaxed_in": "r²SCAN+rVV10", "starting_structure": "a calculated one, made by putting other elements into a structure from the Materials Project or the Crystallography Open Database and relaxing it with the learned potential PET-OMat"}, "values": {"r²SCAN_gap_without_the_coupling_eV": 2.54, "r²SCAN_gap_with_the_coupling_eV": 2.28, "valence_top_at": "Γ", "conduction_bottom_at": "Γ", "valence_split_off_energy_eV": 0.87, "valence_spin_splitting_meV": 0, "valence_spin_splitting_coefficient_α_eV_Å": "under 0.05", "conduction_spin_splitting_meV": 0, "conduction_spin_splitting_coefficient_α_eV_Å": "under 0.05"}, "ground_state": {"method": "r²SCAN+rVV10", "program": "dft", "energy_above_hull_meV_per_atom": 38, "magnetic_order": "none"}, "notes_on_the_results": {"notes": ["Without the coupling, the valence edge at Γ has three levels within 57 meV. With it, the second pair of levels there lies 40 meV lower than the first, and the third 893 meV lower. That fits one threefold level which the crystal field has split, with a split-off energy of 872 meV, though the levels' orbitals weren't examined.", "Without the coupling, the conduction edge isn't a threefold level that lies clear of the other bands, so it gets no split-off energy.", "Spins at the valence edge: the band's two branches lie within 1 meV of each other. Near Γ they have no splitting that is linear in k, or one with a coefficient under 0.05 eV Å.", "Spins at the conduction edge: the band's two branches lie within 1 meV of each other. Near Γ they have no splitting that is linear in k, or one with a coefficient under 0.05 eV Å."]}, "run_times": {"this_property": ["r²SCAN single point, 2 runs (8 atoms): 3 s (75 k-points) and 5 s (200 k-points) on 4 vCPUs (AMD EPYC).", "r²SCAN single point with band energies, 2 runs (8 atoms, 75 k-points): 4 s (bands at 3 k-points) and 10 s (bands at 49 k-points) on 4 vCPUs (AMD EPYC).", "r²SCAN+SOC single point with band energies (8 atoms, 75 k-points, with a search for the band edges): 36 s on 16 vCPUs (AMD EPYC).", "Together these used 11 vCPU-minutes."]}}